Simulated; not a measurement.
{"formula": "Lu3B5O12", "space_group": "Pmna", "property": "electric field gradients and quadrupole couplings", "method": {"name": "r²SCAN", "program": "dft", "known_error": "In our tests on 74 crystals, 83 quadrupole couplings of various elements lay typically 10% from the measured ones, and within 25% four times in five, though small ones can be far off."}, "notes": ["The gradients are for atoms at rest. Vzz is the tensor's principal value of largest size. A coupling is the size of eQVzz/h, for the isotope's tabulated quadrupole moment Q (Stone, IAEA, INDC(NDS)-0833, 2021). A site's number counts its element's sites in the structure's order.", "Spin–orbit coupling is left out, which can move the gradients at and beside Lu. In our tests it moved some heavy elements' by next to nothing, and Bi's in Bi₂Se₃ by over half.", "The remaining notes are on the crystal's structure and ground state.", "The measured crystal that matches it was made under high pressure, and may be only metastable at normal pressure.", "The gap in r²SCAN is typically 20 to 30% too narrow, by our tests."], "caution": "Some of these results are doubtful; see the notes after them.", "structure": {"cell": {"a": 12.728, "b": 4.573, "c": 12.424}, "sites": [["Lu", "4e", 0.1322, 0, 0], ["Lu", "8i", 0.1354, 0.0028, 0.3064], ["B", "4f", 0.3384, 0.5, 0], ["B", "4h", 0, 0.4575, 0.3736], ["B", "4h", 0, 0.4628, 0.1492], ["B", "8i", 0.2019, 0.4677, 0.8491], ["O", "4g", 0.25, 0.66, 0.25], ["O", "4h", 0, 0.2394, 0.6398], ["O", "4h", 0, 0.242, 0.0697], ["O", "4h", 0, 0.3043, 0.2613], ["O", "8i", 0.0949, 0.3396, 0.855], ["O", "8i", 0.0959, 0.335, 0.4257], ["O", "8i", 0.2041, 0.2215, 0.1517], ["O", "8i", 0.2331, 0.3087, 0.5644]], "relaxed_in": "r²SCAN", "starting_structure": "a measured one from the Crystallography Open Database"}, "values": {"sites": {"Lu1": {"Vzz_1e21_V_per_m2": 20.2, "asymmetry": 0.07, "isotope": "175Lu", "quadrupole_coupling_size_MHz": 1703, "highest_NQR_line_MHz": 365}, "Lu2": {"Vzz_1e21_V_per_m2": 19.4, "asymmetry": 0.96, "isotope": "175Lu", "quadrupole_coupling_size_MHz": 1638, "highest_NQR_line_MHz": 316}, "B1": {"Vzz_1e21_V_per_m2": 0.41, "asymmetry": 0.0, "Vzz_axis": "at 70° to its shortest bond (to O)", "isotope": "11B", "quadrupole_coupling_size_MHz": 0.398, "highest_NQR_line_MHz": 0.199}, "B2": {"Vzz_1e21_V_per_m2": -0.8, "asymmetry": 0.63, "Vzz_axis": "towards a neighbouring O", "isotope": "11B", "quadrupole_coupling_size_MHz": 0.786, "highest_NQR_line_MHz": 0.418}, "B3": {"Vzz_1e21_V_per_m2": -0.95, "asymmetry": 0.62, "Vzz_axis": "towards a neighbouring O", "isotope": "11B", "quadrupole_coupling_size_MHz": 0.93, "highest_NQR_line_MHz": 0.493}, "B4": {"Vzz_1e21_V_per_m2": -0.64, "asymmetry": 0.89, "Vzz_axis": "at 12° to its shortest bond (to O)", "isotope": "11B", "quadrupole_coupling_size_MHz": 0.627, "highest_NQR_line_MHz": 0.353}, "O1": {"Vzz_1e21_V_per_m2": 7.48, "asymmetry": 0.75, "isotope": "17O", "quadrupole_coupling_size_MHz": 4.63, "highest_NQR_line_MHz": 1.28}, "O2": {"Vzz_1e21_V_per_m2": 6.76, "asymmetry": 0.52, "isotope": "17O", "quadrupole_coupling_size_MHz": 4.18, "highest_NQR_line_MHz": 1.2}, "O3": {"Vzz_1e21_V_per_m2": 7.71, "asymmetry": 0.34, "isotope": "17O", "quadrupole_coupling_size_MHz": 4.77, "highest_NQR_line_MHz": 1.4}, "O4": {"Vzz_1e21_V_per_m2": 7.68, "asymmetry": 0.5, "isotope": "17O", "quadrupole_coupling_size_MHz": 4.75, "highest_NQR_line_MHz": 1.37}, "O5": {"Vzz_1e21_V_per_m2": 8.1, "asymmetry": 0.72, "isotope": "17O", "quadrupole_coupling_size_MHz": 5.01, "highest_NQR_line_MHz": 1.39}, "O6": {"Vzz_1e21_V_per_m2": 9.52, "asymmetry": 0.83, "isotope": "17O", "quadrupole_coupling_size_MHz": 5.89, "highest_NQR_line_MHz": 1.6}, "O7": {"Vzz_1e21_V_per_m2": 7.04, "asymmetry": 0.16, "isotope": "17O", "quadrupole_coupling_size_MHz": 4.36, "highest_NQR_line_MHz": 1.3}, "O8": {"Vzz_1e21_V_per_m2": 7.41, "asymmetry": 0.94, "isotope": "17O", "quadrupole_coupling_size_MHz": 4.58, "highest_NQR_line_MHz": 1.22}}}, "ground_state": {"method": "r²SCAN", "program": "dft", "energy_above_hull_meV_per_atom": 0, "magnetic_order": "none"}, "notes_on_the_results": {"notes": ["By Löwdin's projections, B2's p orbital along the axis of Vzz holds 0.62 electrons, and the two across it 0.58 each on average; B3's p orbital along the axis of Vzz holds 0.61 electrons, and the two across it 0.57 each on average; B4's p orbital along the axis of Vzz holds 0.62 electrons, and the two across it 0.59 each on average. These counts move charge from anions to cations, so they compare only between sites with like neighbours, and to about 0.03 electron. In our tests an imbalance of under 0.2 electron followed the gradient poorly.", "Where the asymmetry is near 1, Vzz's sign and axis say little."]}, "run_times": {"this_property": ["r²SCAN single point with electric field gradients (80 atoms, 72 k-points): 65 s on 16 vCPUs (Intel Xeon).", "r²SCAN single point (80 atoms, 72 k-points): 58 s on 16 vCPUs (AMD EPYC).", "Together these used 33 vCPU-minutes."]}}